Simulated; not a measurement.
{"formula": "La4PdIn", "space_group": "F-43m", "property": "magnetic ground state among collinear orders", "method": {"name": "r²SCAN", "program": "dft", "known_error": "On metals with no moment on V to Ni or in an f shell in our tests, it told rightly whether a magnet has a net moment or is an antiferromagnet in 4 of 7, gave moments to 7 of 18 that have no magnetic order, and made weak magnets' moments several times too large. Its competing phases and elements may have used any of our builds. Put on one zero, their energies agreed within 0.13 meV per atom in nine of ten, but about one magnetic run in fifty ended in another state."}, "notes": ["The moments are spins alone, and a site's is that within a sphere whose radius is about 0.4 of its atom's shortest bond.", "A label such as La1 counts that element's sites, in the structure's order.", "The polarisation is averaged over about 0.1 eV."], "caution": "Some of these results are doubtful; see the notes after them.", "structure": {"cell": {"a": 14.444}, "sites": [["La", "16e", 0.1009, 0.1009, 0.1009], ["La", "24f", 0.3151, 0, 0], ["La", "24g", 0.5522, 0.25, 0.25], ["Pd", "16e", 0.8925, 0.8925, 0.8925], ["In", "16e", 0.3291, 0.3291, 0.3291]], "relaxed_in": "r²SCAN", "starting_structure": "a calculated one from the Alexandria database"}, "values": {"magnetic_order": "ferromagnetic", "kind_of_order_is_decided_in_this_method": true, "net_moment_μB_per_formula_unit": 1.09, "magnetisation_T": 0.067, "site_moments_μB": {"La1": 0.05, "La2": 0.31, "La3": 0.04}, "spin_polarisation_at_fermi_level_percent": 18, "list_of_orders": [{"order": "parallel spins", "energy_meV_per_magnetic_atom": 0}, {"order": "spins opposed in half of the La2–La2 pairs at 6.44 Å", "energy_meV_per_magnetic_atom": 6.8}, {"order": "spins opposed in 2/3 of the La2–La2 pairs at 6.44 Å", "energy_meV_per_magnetic_atom": 12.9}, {"order": "no moments", "energy_meV_per_magnetic_atom": 16.4}]}, "ground_state": {"method": "r²SCAN", "program": "dft", "energy_above_hull_meV_per_atom": 17}, "notes_on_the_results": {"notes": ["By their coarse meshes of k-points, the list's energies can be several meV off.", "DFT often gives a metal weak moments that the real one lacks, so this one's may not be real.", "This is the lowest state found from nine collinear starts. The list's distances and energies, per magnetic atom, are from rougher runs with fewer k-points, on the structure relaxed from parallel spins. The atoms that count as magnetic here are 3/8 of the La."]}}